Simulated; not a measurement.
{"pair": "Sc–W", "atomic_numbers": [21, 74], "series": ["Short-range repulsion between Sc and another atom", "Short-range repulsion between W and another atom"], "about": "The energy of two neutral atoms as they're pushed together, over that of the separate atoms in the same method. It sets how an ion scatters and slows in plasma etching, sputtering and implantation. Each value is that of the lowest electronic state found with the nuclei at rest. A real collision can be too fast to stay in that state, and can eject electrons, and in a solid the neighbours change the last few eV.", "method": "All-electron calculations in PySCF, spin-unrestricted, with scalar relativity (spin-free X2C), Gaussian nuclei, density fitting and no spin–orbit coupling. The basis is Dyall's uncontracted all-electron triple-zeta one, to which we added even-tempered diffuse functions, and d and f functions in its gaps. It has no counterpoise correction. Of the functionals, r²SCAN is the main one, and only ωB97M-V has a term for dispersion.", "search": "At each distance r²SCAN searched the spins and the numbers of filled σ, π, δ and φ orbitals, in the like double-zeta basis, with real orbitals and the symmetry C2v. It moved one electron at a time, tried the neighbouring distances' configurations and orbitals, and tried opposite spins on the two atoms. The other methods ranked up to twelve of its configurations within 2 eV of its lowest, in that basis. Its own lowest few and each of theirs were then run in the triple-zeta basis, where each method gives its lowest. They all start from r²SCAN's orbitals, so they can miss a state that it puts higher or lacks, as where Hartree–Fock would part the two spins further, or slide into another of the same symmetry. No solution's stability was tested, so one may be a saddle point, and too high. For each free atom, up to eight within 2 eV were run in every method. A d-block atom was also run from every high-spin filling of its s and d orbitals, and of their hybrids. Under about 100 eV, Hartree–Fock then made a like search of its own for the pair, and gives the lower of its two results. MP2 and CCSD(T) weren't run on that search's states.", "correlated_methods": "CCSD(T) is unrestricted MP2 in the triple-zeta basis, plus the difference between CCSD(T) and MP2 in the double-zeta one, without its highest empty orbitals. For the pair it's the lowest over the configurations that are lowest in r²SCAN, ωB97M-V or MP2. A run with an amplitude over 0.6 has broken down, and isn't counted, for the pair or for an atom. CCSD(T) also needs the same Hartree–Fock determinant in both bases. So under 100 eV it isn't given where a jump in the difference between their MP2 correlation energies suggests otherwise, as at about 0.2% of points. MP2 and CCSD(T) correlate the outer 39 of the 95 electrons, and are given only at distances where a gap still lies between those and the rest. In MP2 tests of four heavy pairs that freeze shallow shells, that raised the repulsion by up to 4% at 20 to 110 eV, and by up to 16% at a few eV.", "formulas": "ZBL, Kr–C and Molière aren't calculations of this pair. They're the general screened Coulomb formulas that simulators of sputtering and implantation use, with the last two on Firsov's screening length, as in SDTrimSP's manual (Mutzke et al., report IPP 2019-02).", "numerical_checks": "A sample of 89 pairs was searched again, about twice as widely. Atoms with open d shells are the hardest to search, and there is one such atom in 39 of those pairs, and two in 14. Of the sample's 1845 distances, the second search was over 0.05 eV lower at 5 (at worst by 0.08 eV, for Mg–La at 2.2 Å, or 4% of its energy of 2.11 eV), and the first at 4 (at worst by 0.12 eV, for Br–Zr at 2 Å, or 7.1% of its energy of -1.67 eV). At 24 test geometries of 12 pairs, a much finer grid, exact integrals on the same density, and dropping fewer nearly dependent functions each moved r²SCAN's repulsion by at most 0.004 eV, and at most 0.7%.", "lab_check": "This sort of pair hasn't been checked against measurements, which we have only for pairs of noble gases. Pairs of noble gases missed our check against 26 curves of 14 pairs, which were fitted to the scattering of fast beams between 1954 and 1974, and mostly come from one review (Leonas, Sov. Phys. Usp. 15, 266 (1973)). At the middles of those curves, from 0.4 to 78 eV, r²SCAN's closest approach is off by a mean 5.4% (the mark was 5%, the signed mean is +3.7% and the worst 13%), CCSD(T)'s by 5.4% and the ZBL formula's by 9.7%. In its changes between pairs, of a mean 0.61 Å, r²SCAN is off by 21% (the mark was a third), with the right sign in 219 of the 222 over 0.1 Å.", "doubts": ["All the methods lack spin–orbit coupling, which is strong in W. In rough tests of six pairs with W, Pt, Pb or Bi (smeared r²SCAN without spin, in the double-zeta basis), it raised the repulsion by 8 to 48% at 2 to 5 eV, and moved it by up to 5% near 35 eV, and by at most 0.6% over 200 eV. So the last few eV are probably too low, and the free atom's spin needn't be the real one's.", "Some of these results are doubtful; see the notes after them."], "free_atoms_in_r²SCAN": {"Sc": {"spin": 1, "highest_filled_level_eV": -3.69}, "W": {"spin": 6, "highest_filled_level_eV": -4.3}}, "energies_eV": [{"distance_Å": 0.3, "r²SCAN": 8779.8, "LDA": 8761.6, "PBE0": 8775.5, "ωB97M-V": 8779.3, "Hartree–Fock": 8782.9, "ZBL": 9577.8, "Kr–C": 8930.5, "Molière": 9498.8}, {"distance_Å": 0.35, "r²SCAN": 5858.0, "LDA": 5842.3, "PBE0": 5854.8, "ωB97M-V": 5858.1, "Hartree–Fock": 5862.4, "ZBL": 6421.1, "Kr–C": 5967.2, "Molière": 6642.0}, {"distance_Å": 0.4, "r²SCAN": 4010.1, "LDA": 3996.7, "PBE0": 4007.6, "ωB97M-V": 4010.2, "Hartree–Fock": 4014.5, "MP2": 4008.1, "CCSD(T)": 4009.8, "ZBL": 4455.3, "Kr–C": 4117.4, "Molière": 4789.1}, {"distance_Å": 0.45, "r²SCAN": 2800.2, "LDA": 2789.1, "PBE0": 2798.6, "ωB97M-V": 2800.4, "Hartree–Fock": 2804.6, "MP2": 2796.3, "CCSD(T)": 2798.7, "ZBL": 3177.4, "Kr–C": 2915.7, "Molière": 3529.2}, {"distance_Å": 0.5, "r²SCAN": 2004.9, "LDA": 1995.4, "PBE0": 2004.0, "ωB97M-V": 2005.4, "Hartree–Fock": 2010.3, "MP2": 2000.7, "CCSD(T)": 2003.5, "ZBL": 2317.4, "Kr–C": 2109.6, "Molière": 2642.8}, {"distance_Å": 0.6, "r²SCAN": 1098.6, "LDA": 1091.1, "PBE0": 1098.5, "ωB97M-V": 1099.6, "Hartree–Fock": 1105.7, "MP2": 1094.9, "CCSD(T)": 1098.1, "ZBL": 1298.8, "Kr–C": 1162.9, "Molière": 1533.1}, {"distance_Å": 0.7, "r²SCAN": 631.6, "LDA": 625.2, "PBE0": 631.9, "ωB97M-V": 632.8, "Hartree–Fock": 640.1, "MP2": 628.5, "CCSD(T)": 631.7, "ZBL": 767.2, "Kr–C": 675.9, "Molière": 917.7}, {"distance_Å": 0.8, "r²SCAN": 368.0, "LDA": 362.6, "PBE0": 368.5, "ωB97M-V": 369.3, "Hartree–Fock": 377.5, "MP2": 364.5, "CCSD(T)": 368.5, "ZBL": 471.1, "Kr–C": 408.3, "Molière": 561.4}, {"distance_Å": 0.9, "r²SCAN": 219.0, "LDA": 214.3, "PBE0": 219.7, "ωB97M-V": 220.5, "Hartree–Fock": 228.5, "MP2": 215.7, "CCSD(T)": 219.8, "ZBL": 298.3, "Kr–C": 253.8, "Molière": 349.0}, {"distance_Å": 1.0, "r²SCAN": 132.7, "LDA": 128.5, "PBE0": 133.3, "ωB97M-V": 133.9, "Hartree–Fock": 142.1, "MP2": 129.9, "CCSD(T)": 133.6, "ZBL": 193.7, "Kr–C": 161.2, "Molière": 219.7}, {"distance_Å": 1.1, "r²SCAN": 81.74, "LDA": 77.98, "PBE0": 82.31, "ωB97M-V": 82.87, "Hartree–Fock": 90.78, "MP2": 79.28, "CCSD(T)": 82.67, "ZBL": 128.6, "Kr–C": 104.0, "Molière": 139.7}, {"distance_Å": 1.2, "r²SCAN": 50.19, "LDA": 46.7, "PBE0": 50.65, "ωB97M-V": 51.12, "Hartree–Fock": 58.8, "MP2": 48.01, "CCSD(T)": 51.15, "ZBL": 87.03, "Kr–C": 67.93, "Molière": 89.58}, {"distance_Å": 1.3, "r²SCAN": 29.94, "LDA": 26.66, "PBE0": 30.37, "ωB97M-V": 30.82, "Hartree–Fock": 38.26, "MP2": 27.86, "CCSD(T)": 30.81, "ZBL": 59.96, "Kr–C": 44.8, "Molière": 57.84}, {"distance_Å": 1.4, "r²SCAN": 17.14, "LDA": 14.05, "PBE0": 17.55, "ωB97M-V": 17.99, "Hartree–Fock": 24.91, "MP2": 15.12, "CCSD(T)": 17.87, "ZBL": 41.98, "Kr–C": 29.78, "Molière": 37.57}, {"distance_Å": 1.5, "r²SCAN": 9.237, "LDA": 6.316, "PBE0": 9.66, "ωB97M-V": 10.07, "Hartree–Fock": 16.17, "MP2": 7.29, "CCSD(T)": 9.819, "ZBL": 29.82, "Kr–C": 19.91, "Molière": 24.53}, {"distance_Å": 1.6, "r²SCAN": 4.298, "LDA": 1.679, "PBE0": 4.686, "ωB97M-V": 5.052, "Hartree–Fock": 10.79, "MP2": 2.768, "CCSD(T)": 4.956, "ZBL": 21.48, "Kr–C": 13.39, "Molière": 16.09}, {"distance_Å": 1.8, "r²SCAN": -0.373, "LDA": -2.805, "PBE0": 0.017, "ωB97M-V": 0.422, "Hartree–Fock": 5.548, "MP2": -0.849, "CCSD(T)": 0.185, "ZBL": 11.54, "Kr–C": 6.126, "Molière": 6.996}, {"distance_Å": 2.0, "r²SCAN": -1.759, "LDA": -3.878, "PBE0": -1.297, "ωB97M-V": -0.826, "Hartree–Fock": 3.447, "MP2": -1.81, "CCSD(T)": -1.19, "ZBL": 6.451, "Kr–C": 2.841, "Molière": 3.081}], "closest_approach": {"about": "The turning point of a head-on collision with that energy in the centre-of-mass frame, by interpolating each method's energies.", "values": [{"energy_eV": 1, "distance_Å": {"r²SCAN": 1.713, "LDA": 1.62, "PBE0": 1.732, "ωB97M-V": 1.755, "MP2": 1.668, "CCSD(T)": 1.743, "ZBL": 2.711, "Kr–C": 2.276, "Molière": 2.278}, "formulas'_errors_in_%_of_r²SCAN's_distance": {"ZBL": 58.3, "Kr–C": 32.9, "Molière": 33.0}, "of_the_methods_but_Hartree–Fock": {"spread_in_%_of_r²SCAN's_distance": 7.9, "against_ZBL": "all stop the atoms closer together"}}, {"energy_eV": 3, "distance_Å": {"r²SCAN": 1.637, "LDA": 1.566, "PBE0": 1.649, "ωB97M-V": 1.661, "MP2": 1.593, "CCSD(T)": 1.657, "ZBL": 2.28, "Kr–C": 1.986, "Molière": 2.007}, "formulas'_errors_in_%_of_r²SCAN's_distance": {"ZBL": 39.3, "Kr–C": 21.3, "Molière": 22.6}, "of_the_methods_but_Hartree–Fock": {"spread_in_%_of_r²SCAN's_distance": 5.8, "against_ZBL": "all stop the atoms closer together"}}, {"energy_eV": 10, "distance_Å": {"r²SCAN": 1.488, "LDA": 1.446, "PBE0": 1.495, "ωB97M-V": 1.501, "Hartree–Fock": 1.621, "MP2": 1.459, "CCSD(T)": 1.497, "ZBL": 1.848, "Kr–C": 1.674, "Molière": 1.714}, "formulas'_errors_in_%_of_r²SCAN's_distance": {"ZBL": 24.2, "Kr–C": 12.5, "Molière": 15.2}, "of_the_methods_but_Hartree–Fock": {"spread_in_%_of_r²SCAN's_distance": 3.7, "against_ZBL": "all stop the atoms closer together"}}, {"energy_eV": 30, "distance_Å": {"r²SCAN": 1.3, "LDA": 1.28, "PBE0": 1.302, "ωB97M-V": 1.305, "Hartree–Fock": 1.357, "MP2": 1.287, "CCSD(T)": 1.305, "ZBL": 1.498, "Kr–C": 1.398, "Molière": 1.453}, "formulas'_errors_in_%_of_r²SCAN's_distance": {"ZBL": 15.3, "Kr–C": 7.6, "Molière": 11.8}, "of_the_methods_but_Hartree–Fock": {"spread_in_%_of_r²SCAN's_distance": 2.0, "against_ZBL": "all stop the atoms closer together"}}, {"energy_eV": 100, "distance_Å": {"r²SCAN": 1.058, "LDA": 1.05, "PBE0": 1.059, "ωB97M-V": 1.061, "Hartree–Fock": 1.078, "MP2": 1.053, "CCSD(T)": 1.06, "ZBL": 1.164, "Kr–C": 1.109, "Molière": 1.175}, "formulas'_errors_in_%_of_r²SCAN's_distance": {"ZBL": 10.0, "Kr–C": 4.8, "Molière": 11.0}, "of_the_methods_but_Hartree–Fock": {"spread_in_%_of_r²SCAN's_distance": 1.0, "against_ZBL": "all stop the atoms closer together"}}, {"energy_eV": 300, "distance_Å": {"r²SCAN": 0.839, "LDA": 0.836, "PBE0": 0.839, "ωB97M-V": 0.84, "Hartree–Fock": 0.845, "MP2": 0.837, "CCSD(T)": 0.839, "ZBL": 0.899, "Kr–C": 0.864, "Molière": 0.932}, "formulas'_errors_in_%_of_r²SCAN's_distance": {"ZBL": 7.1, "Kr–C": 3.0, "Molière": 11.1}, "of_the_methods_but_Hartree–Fock": {"spread_in_%_of_r²SCAN's_distance": 0.5, "against_ZBL": "all stop the atoms closer together"}}, {"energy_eV": 1000, "distance_Å": {"r²SCAN": 0.617, "LDA": 0.615, "PBE0": 0.617, "ωB97M-V": 0.617, "Hartree–Fock": 0.618, "MP2": 0.616, "CCSD(T)": 0.616, "ZBL": 0.649, "Kr–C": 0.627, "Molière": 0.683}, "formulas'_errors_in_%_of_r²SCAN's_distance": {"ZBL": 5.2, "Kr–C": 1.7, "Molière": 10.8}, "of_the_methods_but_Hartree–Fock": {"spread_in_%_of_r²SCAN's_distance": 0.2, "against_ZBL": "all stop the atoms closer together"}}, {"energy_eV": 3000, "distance_Å": {"r²SCAN": 0.4401, "LDA": 0.4396, "PBE0": 0.44, "ωB97M-V": 0.4401, "Hartree–Fock": 0.4403, "MP2": 0.4399, "CCSD(T)": 0.44, "ZBL": 0.4589, "Kr–C": 0.4457, "Molière": 0.4778}, "formulas'_errors_in_%_of_r²SCAN's_distance": {"ZBL": 4.3, "Kr–C": 1.3, "Molière": 8.6}, "of_the_methods_but_Hartree–Fock": {"spread_in_%_of_r²SCAN's_distance": 0.1, "against_ZBL": "all stop the atoms closer together"}}]}, "momentum_transfer_cross_section": {"about": "The classical scattering integral of 1 − cos θ over the impact area, at that energy in the centre-of-mass frame, by our own quadrature. A calculated curve counts only where it's positive, so the pair's attraction is left out. The nuclear stopping is the energy that the moving atom loses to one at rest, integrated over the impact area, and so is that area times half its loss in a head-on collision. It's for the elements' mean masses, and leaves out electronic stopping.", "values": [{"energy_eV": 100, "area_Å²": {"r²SCAN": 4.05, "LDA": 3.98, "PBE0": 4.06, "ωB97M-V": 4.06, "MP2": 4.0, "CCSD(T)": 4.06, "ZBL": 4.95, "Kr–C": 4.45, "Molière": 4.93}, "formulas'_errors_in_%_of_r²SCAN's_area": {"ZBL": 22.3, "Kr–C": 10.1, "Molière": 21.9}, "nuclear_stopping": {"Sc on W": {"energy_in_the_laboratory_eV": 124, "eV_Å²": {"r²SCAN": 159.0, "ZBL": 195.0}}, "W on Sc": {"energy_in_the_laboratory_eV": 509, "eV_Å²": {"r²SCAN": 650.0, "ZBL": 796.0}}}}, {"energy_eV": 300, "area_Å²": {"r²SCAN": 2.61, "LDA": 2.58, "PBE0": 2.61, "ωB97M-V": 2.61, "MP2": 2.59, "CCSD(T)": 2.61, "ZBL": 3.02, "Kr–C": 2.79, "Molière": 3.2}, "formulas'_errors_in_%_of_r²SCAN's_area": {"ZBL": 16.0, "Kr–C": 7.0, "Molière": 22.8}, "nuclear_stopping": {"Sc on W": {"energy_in_the_laboratory_eV": 373, "eV_Å²": {"r²SCAN": 307.0, "ZBL": 356.0}}, "W on Sc": {"energy_in_the_laboratory_eV": 1527, "eV_Å²": {"r²SCAN": 1260.0, "ZBL": 1460.0}}}}, {"energy_eV": 1000, "area_Å²": {"r²SCAN": 1.47, "LDA": 1.46, "PBE0": 1.47, "ωB97M-V": 1.47, "MP2": 1.47, "CCSD(T)": 1.47, "ZBL": 1.63, "Kr–C": 1.52, "Molière": 1.8}, "formulas'_errors_in_%_of_r²SCAN's_area": {"ZBL": 11.2, "Kr–C": 3.7, "Molière": 22.7}, "nuclear_stopping": {"Sc on W": {"energy_in_the_laboratory_eV": 1245, "eV_Å²": {"r²SCAN": 577.0, "ZBL": 642.0}}, "W on Sc": {"energy_in_the_laboratory_eV": 5089, "eV_Å²": {"r²SCAN": 2360.0, "ZBL": 2620.0}}}}, {"energy_eV": 3000, "area_Å²": {"r²SCAN": 0.779, "LDA": 0.777, "PBE0": 0.779, "ωB97M-V": 0.779, "MP2": 0.778, "CCSD(T)": 0.779, "ZBL": 0.853, "Kr–C": 0.802, "Molière": 0.942}, "formulas'_errors_in_%_of_r²SCAN's_area": {"ZBL": 9.5, "Kr–C": 2.9, "Molière": 20.9}, "nuclear_stopping": {"Sc on W": {"energy_in_the_laboratory_eV": 3734, "eV_Å²": {"r²SCAN": 919.0, "ZBL": 1010.0}}, "W on Sc": {"energy_in_the_laboratory_eV": 15268, "eV_Å²": {"r²SCAN": 3760.0, "ZBL": 4110.0}}}}]}, "electronic_states": {"about": "In r²SCAN. The screening is the energy as a share of the bare nuclei's repulsion. The spin is the excess of electrons with one spin over those with the other, or 2S. Where S² is well over S(S + 1), the determinant mixes several spin states, and its spin needn't be the true ground state's. Other methods' spins are given where their lowest configuration's differs. A dipole is positive if the second atom's end is. The next configuration's energy is over the lowest's, and is given only where one that was run lies within 1 eV. It has to differ in its numbers of σ, π, δ or φ electrons, or of doubly filled orbitals.", "values": [{"distance_Å": 0.3, "screening": 0.118, "electrons": "35 σ, 40 π, 16 δ, 4 φ", "spin": 1, "S²": 0.76, "highest_filled_level_eV": -4.58, "dipole_D": 1.94, "starts_tried": 5}, {"distance_Å": 0.35, "screening": 0.0916, "electrons": "35 σ, 40 π, 16 δ, 4 φ", "spin": 1, "S²": 0.76, "highest_filled_level_eV": -4.98, "dipole_D": 2.01, "starts_tried": 6}, {"distance_Å": 0.4, "screening": 0.0717, "electrons": "35 σ, 40 π, 16 δ, 4 φ", "spin": 1, "S²": 0.76, "highest_filled_level_eV": -4.72, "dipole_D": 1.5, "starts_tried": 5}, {"distance_Å": 0.45, "screening": 0.0563, "electrons": "35 σ, 40 π, 16 δ, 4 φ", "spin": 1, "S²": 0.76, "highest_filled_level_eV": -4.52, "dipole_D": 0.52, "starts_tried": 5}, {"distance_Å": 0.5, "screening": 0.0448, "electrons": "35 σ, 40 π, 16 δ, 4 φ", "spin": 1, "S²": 0.76, "highest_filled_level_eV": -4.45, "dipole_D": -0.73, "starts_tried": 5}, {"distance_Å": 0.6, "screening": 0.0295, "electrons": "35 σ, 40 π, 16 δ, 4 φ", "spin": 1, "S²": 0.75, "highest_filled_level_eV": -4.4, "dipole_D": -1.65, "starts_tried": 5}, {"distance_Å": 0.7, "screening": 0.0198, "electrons": "35 σ, 40 π, 16 δ, 4 φ", "spin": 1, "S²": 0.75, "highest_filled_level_eV": -4.72, "dipole_D": -1.05, "starts_tried": 6}, {"distance_Å": 0.8, "screening": 0.0132, "electrons": "35 σ, 40 π, 16 δ, 4 φ", "spin": 1, "S²": 0.76, "highest_filled_level_eV": -5.51, "dipole_D": -0.11, "starts_tried": 6}, {"distance_Å": 0.9, "screening": 0.00881, "electrons": "36 σ, 39 π, 16 δ, 4 φ", "spin": 1, "S²": 0.75, "highest_filled_level_eV": -5.11, "dipole_D": -0.04, "next_configuration_eV": 0.4, "starts_tried": 8}, {"distance_Å": 1.0, "screening": 0.00593, "electrons": "36 σ, 39 π, 16 δ, 4 φ", "spin": 1, "S²": 0.75, "highest_filled_level_eV": -4.63, "dipole_D": 0.38, "starts_tried": 11}, {"distance_Å": 1.1, "screening": 0.00402, "electrons": "36 σ, 39 π, 16 δ, 4 φ", "spin": 1, "S²": 0.76, "highest_filled_level_eV": -4.38, "dipole_D": 0.35, "next_configuration_eV": 0.52, "starts_tried": 14}, {"distance_Å": 1.2, "screening": 0.00269, "electrons": "36 σ, 40 π, 15 δ, 4 φ", "spin": 1, "S²": 0.75, "highest_filled_level_eV": -4.31, "dipole_D": -0.04, "next_configuration_eV": 0.37, "starts_tried": 19}, {"distance_Å": 1.3, "screening": 0.00174, "electrons": "36 σ, 40 π, 15 δ, 4 φ", "spin": 1, "S²": 0.75, "highest_filled_level_eV": -3.57, "dipole_D": -0.53, "starts_tried": 14}, {"distance_Å": 1.4, "screening": 0.00107, "electrons": "36 σ, 40 π, 15 δ, 4 φ", "spin": 1, "S²": 0.75, "highest_filled_level_eV": -2.98, "dipole_D": -1.05, "spin_in_other_methods": {"Hartree–Fock": 3}, "next_configuration_eV": 0.94, "starts_tried": 14}, {"distance_Å": 1.5, "screening": 0.000619, "electrons": "36 σ, 40 π, 15 δ, 4 φ", "spin": 1, "S²": 0.76, "highest_filled_level_eV": -2.63, "dipole_D": -1.55, "spin_in_other_methods": {"Hartree–Fock": 3}, "next_configuration_eV": 0.28, "starts_tried": 15}, {"distance_Å": 1.6, "screening": 0.000307, "electrons": "37 σ, 40 π, 14 δ, 4 φ", "spin": 1, "S²": 1.77, "highest_filled_level_eV": -3.16, "dipole_D": -4.53, "spin_in_other_methods": {"LDA": 3, "PBE0": 3, "ωB97M-V": 3, "Hartree–Fock": 3, "CCSD(T)": 3}, "next_configuration_eV": 0.28, "starts_tried": 17}, {"distance_Å": 1.8, "screening": -3e-05, "electrons": "37 σ, 40 π, 14 δ, 4 φ", "spin": 3, "S²": 3.83, "highest_filled_level_eV": -3.75, "dipole_D": -4.14, "spin_in_other_methods": {"MP2": 1}, "next_configuration_eV": 0.59, "starts_tried": 19}, {"distance_Å": 2.0, "screening": -0.000157, "electrons": "37 σ, 40 π, 14 δ, 4 φ", "spin": 3, "S²": 3.97, "highest_filled_level_eV": -3.63, "dipole_D": -3.51, "spin_in_other_methods": {"MP2": 1}, "next_configuration_eV": 0.63, "starts_tried": 21}]}, "convergence_with_the_basis": [{"distance_Å": 0.45, "r²SCAN_eV": {"double_zeta": 2830.3, "triple_zeta": 2800.2, "quadruple_zeta": 2797.3}, "triple_over_quadruple_in_%": 0.1}, {"distance_Å": 0.8, "r²SCAN_eV": {"double_zeta": 378.0, "triple_zeta": 368.0, "quadruple_zeta": 366.5}, "triple_over_quadruple_in_%": 0.4}, {"distance_Å": 1.3, "r²SCAN_eV": {"double_zeta": 31.44, "triple_zeta": 29.94, "quadruple_zeta": 29.58}, "triple_over_quadruple_in_%": 1.2}, {"distance_Å": 1.6, "r²SCAN_eV": {"double_zeta": 4.739, "triple_zeta": 4.298, "quadruple_zeta": 4.214}, "triple_over_quadruple_in_%": 2.0}], "against_VASP": {"about": "How close VASP's PAW files can come. These are other runs than those above: r²SCAN without spin and with Fermi smearing of 0.3 eV, for the pair and its atoms, so that both codes treat spin and occupations alike. The values are free energies. VASP had its PBE-made files, a cubic box of 11 Å and the stated cutoff. Its error is against PySCF with all electrons, and includes those of its frozen cores, its overlapping spheres, its cutoff and its box, and that of PySCF's basis. The box's reached 3.5% in tests with Cs, at 3 eV. VASP's error is given as a percentage only where the all-electron repulsion is over 3 eV. A null is a run that didn't converge or finish, as VASP's may not where its spheres overlap far.", "values": [{"distance_Å": 1.0, "all_electrons_eV": 129.9, "VASP_eV": {"Sc and W at 400 eV": 21.59, "Sc_sv and W_sv at 400 eV": 179.3, "Sc_sv_GW and W_sv_GW at 900 eV": 138.2}, "error_in_%": {"Sc and W at 400 eV": -83.4, "Sc_sv and W_sv at 400 eV": 38.1, "Sc_sv_GW and W_sv_GW at 900 eV": 6.4}}, {"distance_Å": 1.1, "all_electrons_eV": 78.9, "VASP_eV": {"Sc and W at 400 eV": 12.75, "Sc_sv and W_sv at 400 eV": 107.2, "Sc_sv_GW and W_sv_GW at 900 eV": 85.35}, "error_in_%": {"Sc and W at 400 eV": -83.8, "Sc_sv and W_sv at 400 eV": 35.9, "Sc_sv_GW and W_sv_GW at 900 eV": 8.2}}, {"distance_Å": 1.2, "all_electrons_eV": 47.36, "VASP_eV": {"Sc and W at 400 eV": 6.383, "Sc_sv and W_sv at 400 eV": 62.71, "Sc_sv_GW and W_sv_GW at 900 eV": 51.15}, "error_in_%": {"Sc and W at 400 eV": -86.5, "Sc_sv and W_sv at 400 eV": 32.4, "Sc_sv_GW and W_sv_GW at 900 eV": 8.0}}, {"distance_Å": 1.3, "all_electrons_eV": 27.26, "VASP_eV": {"Sc and W at 400 eV": 1.799, "Sc_sv and W_sv at 400 eV": 35.28, "Sc_sv_GW and W_sv_GW at 900 eV": 29.12}, "error_in_%": {"Sc and W at 400 eV": -93.4, "Sc_sv and W_sv at 400 eV": 29.5, "Sc_sv_GW and W_sv_GW at 900 eV": 6.8}}, {"distance_Å": 1.4, "all_electrons_eV": 14.46, "VASP_eV": {"Sc and W at 400 eV": -1.332, "Sc_sv and W_sv at 400 eV": 18.46, "Sc_sv_GW and W_sv_GW at 900 eV": 15.3}, "error_in_%": {"Sc and W at 400 eV": -109.2, "Sc_sv and W_sv at 400 eV": 27.7, "Sc_sv_GW and W_sv_GW at 900 eV": 5.8}}, {"distance_Å": 1.5, "all_electrons_eV": 6.479, "VASP_eV": {"Sc and W at 400 eV": -3.225, "Sc_sv and W_sv at 400 eV": 8.57, "Sc_sv_GW and W_sv_GW at 900 eV": 6.871}, "error_in_%": {"Sc and W at 400 eV": -149.8, "Sc_sv and W_sv at 400 eV": 32.3, "Sc_sv_GW and W_sv_GW at 900 eV": 6.1}}, {"distance_Å": 1.6, "all_electrons_eV": 1.661, "VASP_eV": {"Sc and W at 400 eV": -4.244, "Sc_sv and W_sv at 400 eV": 2.913, "Sc_sv_GW and W_sv_GW at 900 eV": 1.857}}, {"distance_Å": 1.8, "all_electrons_eV": -2.721, "VASP_eV": {"Sc and W at 400 eV": -4.91, "Sc_sv and W_sv at 400 eV": -2.161, "Sc_sv_GW and W_sv_GW at 900 eV": -2.678}}, {"distance_Å": 2.0, "all_electrons_eV": -4.043, "VASP_eV": {"Sc and W at 400 eV": -4.921, "Sc_sv and W_sv at 400 eV": -3.822, "Sc_sv_GW and W_sv_GW at 900 eV": -4.042}}, {"distance_Å": 2.2, "all_electrons_eV": -4.207, "VASP_eV": {"Sc and W at 400 eV": -4.592, "Sc_sv and W_sv at 400 eV": -4.111, "Sc_sv_GW and W_sv_GW at 900 eV": -4.204}}]}, "notes_on_the_results": {"doubts": ["At 1.8, 2 Å a coupled-cluster amplitude is over 0.25, so one determinant describes the pair poorly, and MP2 and CCSD(T) are less sure there.", "At 1.4, 1.5, 1.6 Å MP2 is over 1.5 eV and over 10% from CCSD(T), so its second order isn't enough there."]}, "run_times": ["a free atom's levels in PySCF, in r²SCAN and then Hartree–Fock, to choose its frozen core, 2 runs (1 atoms): 15 to 18 s each on 16 vCPUs (AMD EPYC).", "all-electron runs of a free atom in PySCF: a search of its configurations in r²SCAN, and then LDA, PBE0, ωB97M-V, Hartree–Fock, MP2 and CCSD(T), 2 runs (1 atoms): 42 to 309 s each on 16 vCPUs (AMD EPYC).", "all-electron runs of the pair at each distance in PySCF: a search of its configurations in r²SCAN, and then LDA, PBE0, ωB97M-V, Hartree–Fock, MP2 and CCSD(T) (2 atoms): 11,868 s on 32 vCPUs (Intel Xeon).", "a search of the pair's configurations, in all-electron Hartree–Fock in PySCF (2 atoms): 3,998 s on 16 vCPUs (AMD EPYC).", "all-electron runs of a free atom in PySCF, from each high-spin filling of its s and d orbitals: r²SCAN, LDA, PBE0, ωB97M-V, Hartree–Fock, MP2 and CCSD(T), 2 runs (1 atoms): 57 to 292 s each on 16 vCPUs (AMD EPYC, Intel Xeon).", "all-electron r²SCAN single points without spin in PySCF, of the pair and its atoms (2 atoms): 280 s on 16 vCPUs (AMD EPYC)."]}